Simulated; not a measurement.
{"step": "cyclo[CCCH2CH2CCCHCH]* → CCH2CH2CCCHCHC*", "face": "Ru(0001)", "about": "Part of a network of reactions for the thermal atomic layer deposition of Ru on itself. The slab was cut from the crystal at rev-vdW-DF2's lattice (a = 2.711, c = 4.276 Å), and is 6.4 Å thick, with its lowest 50% of atoms held. In rev-vdW-DF2's tests of this slab with Cl, CO and an adatom, a finer k-mesh than the energies' moved an energy of adsorption by up to 0.01 eV (0.5%), a wider cell (where the site was the same) by 0.01 eV (0.6%), and more held layers by 0.07 eV (3.3%), where the percentages are of those energies' mean size.", "method": "Plane-wave PAW DFT in our DFT code. rev-vdW-DF2 made the structures and vibrations, from starts that learned potentials proposed, and r²SCAN+rVV10, optB88-vdW and RPBE are single points on those structures. optB88-vdW is close kin to rev-vdW-DF2, so their agreement shows little, and RPBE has no dispersion, so it binds large fragments too weakly. A star marks what is adsorbed. Each fragment is alone in its cell on a clean face, where a film that grows is crowded and rough. Energies are electronic, with no zero-point energy unless they say so. The slab is Ru64, with its lowest 32 atoms held, in a cell of 1.02 nm² by 22.5 Å, with a dipole correction. Its k-mesh is 2×2 shifted for structures and 3×3 shifted for energies, which are extrapolated from a Gaussian smearing of 0.2 eV. Each energy had a search for lower electronic states. rev-vdW-DF2's also tested for a magnet, and the other methods have spin only where it found one. Wavenumbers are with the slab held still, so by the reduced mass the stretch of a bond to one of its atoms is too low, by up to about half where that atom is much the lighter. Reactants and products are each at their lowest found, and apart, from runs that aren't among those timed here. Atoms count as bonded within 1.22 times the sum of their covalent radii plus 0.1 Å, and hollows of different stacking aren't told apart.", "search": "The learned potential PET-MAD began 18 scans and 40 guesses with the bonds half made, and refined the lowest, which it also tried at 24 other places. Another learned potential climbed from 32 copies of the lowest tops. DFT tried 2 of the lowest paths, and a lower one may exist. Moves between sites and conformers are taken to be faster than the step. One calculator jumped between all these structures, which is the likely cause of any warning on its trajectory's energy.", "known_errors": ["Against 15 barriers of small molecules on Ru, Rh, Ir and NiAl, derived from measurements (three are those of functionals that match molecular beams, one of them RPBE), the mean absolute error was 0.41 eV (46% of the mean size) in rev-vdW-DF2, 0.50 (55%) in r²SCAN+rVV10, 0.35 (39%) in optB88-vdW and 0.16 (18%) in RPBE. On average rev-vdW-DF2 put the 7 from the gas 0.56 eV (77%) too low, the 5 splittings on the surface 0.29 eV (31%) too low and the 3 recombinations 0.28 eV (22%) too high. In rev-vdW-DF2, 29 differences between them of over 0.2 eV (0.87 on average) were 58% off, and 86% had the right sign. So rev-vdW-DF2 missed our pass mark (0.2 eV and 25%, with differences under 50% off and 85% right in sign). RPBE met it. Trends between faces are barely tested. No measured case had a halogen, a precursor or a large ligand, or was on Mo or a silicide.", "A random 162 steps were searched again on PET-MAD alone, about three times as hard and from another seed. In rev-vdW-DF2 its top was over 0.1 eV lower (about 14% of a typical barrier) in 24, and that much higher in 11. Only 10 of the lower ones were converged saddles that lead to the products, and those were at most 0.5 eV lower.", "As a test of the program alone, VASP made r²SCAN+rVV10 single points on the same structures for 1099 steps of smaller fragments without spin. Its barriers differed from our DFT code's by a mean 0.004 eV (0.6% of their mean size), and by at most 0.03."], "outcome": "The top is a saddle that was converged on DFT's forces, with a negative curvature along its mode. DFT relaxations from its two sides gave the structures before and after it. Those could stop at 0.05 eV/Å, so either may be a shelf and no true minimum.", "top_above_the_reactants_eV": {"rev-vdW-DF2": 0.52, "r²SCAN+rVV10": 0.48, "optB88-vdW": 0.61, "RPBE": 0.56, "range": "0.13 eV, 24% of their mean size (0.13 eV without RPBE)"}, "reaction_energy_eV": {"rev-vdW-DF2": -0.84, "r²SCAN+rVV10": -0.95, "optB88-vdW": -0.79, "RPBE": -0.87, "range": "0.16 eV, 19% of their mean size (0.16 eV without RPBE)", "signs": "agree"}, "rates": {"about": "By transition-state theory, at kT/h over the highest in free energy of the top and the two sides, with no tunnelling, diffusion or count of equivalent paths. Where two fragments meet, a constant is per site, and is to be multiplied by both coverages. The adsorbate's atoms vibrate harmonically on a rigid slab, with imaginary modes and those under 50 cm⁻¹ raised to that, which understates the entropy of what is loosely bound.", "°C": [200, 300, 400], "forward": {"rev-vdW-DF2_zero_point_change_to_the_top_eV": -0.07, "rev-vdW-DF2_prefactor_over_the_top_at_300_°C_per_s": "7.0e+12", "log10_rate_constant_per_s": {"rev-vdW-DF2": [8.0, 8.9, 9.5], "r²SCAN+rVV10": [8.4, 9.3, 9.9], "optB88-vdW": [7.1, 8.1, 8.9], "RPBE": [7.6, 8.6, 9.2], "range": [1.3, 1.2, 1.0], "range_without_RPBE": [1.3, 1.2, 1.0]}}, "backward": {"rev-vdW-DF2_zero_point_change_to_the_top_eV": -0.02, "rev-vdW-DF2_prefactor_over_the_top_at_300_°C_per_s": "7.9e+12", "log10_rate_constant_per_s": {"rev-vdW-DF2": [-1.4, 1.1, 2.9], "r²SCAN+rVV10": [-2.2, 0.4, 2.3], "optB88-vdW": [-1.8, 0.8, 2.6], "RPBE": [-2.2, 0.5, 2.4], "range": [0.8, 0.7, 0.6], "range_without_RPBE": [0.8, 0.7, 0.6]}}}, "in_rev-vdW-DF2": {"apart": {"cyclo[CCCH2CH2CCCHCH]*": "C to 2 Ru (×4); C to 1 Ru (×2)", "CCH2CH2CCCHCHC*": "C to 3 Ru (×2); C to 1 Ru (×2); C to 2 Ru (×2)"}, "along_the_path": {"before": {"eV_against_the_top_on_the_structures_mesh": -0.54, "parting_C9–C10_Å": 1.41, "bonded": "C to 2 Ru (×4); C to 1 Ru (×2)"}, "top": {"eV_against_the_top_on_the_structures_mesh": 0.0, "parting_C9–C10_Å": 1.97, "bonded": "C to 2 Ru (×2); C to 3 Ru (×2); C to 1 Ru (×2)"}, "after": {"eV_against_the_top_on_the_structures_mesh": -1.22, "parting_C9–C10_Å": 3.03, "bonded": "C to 2 Ru (×2); C to 3 Ru (×2); C to 1 Ru"}}, "at_the_top": {"bonds_to_the_slab_Å": {"C1–Ru(s)": [2.04, 2.17], "C2–Ru(s)": [2.06, 2.21], "C9–Ru(s)": [1.96, 2.05, 2.5], "C10–Ru(s)": [1.97, 2.08, 2.09], "C11–Ru(s)": [2.24], "C13–Ru(s)": [2.45]}, "own_bonds_Å": {"C1–C2": 1.39, "C2–C3": 1.52, "C3–C6": 1.56, "C6–C9": 1.51, "C10–C11": 1.44, "C1–C13": 1.43, "C11–C13": 1.44}, "bader_charge_e": -1.19, "bader_charges_e": {"C1": -0.31, "C2": -0.24, "C3": 0.05, "C6": 0.06, "C9": -0.37, "C10": -0.45, "C11": -0.07, "C13": -0.06}, "work_function_eV": {"clean": 5.3, "with_it": 4.24}, "d_band_centre_of_the_bonded_atoms_when_clean_eV": -1.46, "largest_move_of_a_slab_atom_Å": 0.17, "wavenumbers_cm-1": "301i 132 155 201 212 239 301 331 387 411 419 470 512 529 552 674 706 749 791 825 847 890 974 998 1027 1051 1117 1132 1141 1229 1264 1267 1310 1408 1414 1462 2859 2931 2943 2981 3051 3068", "structure_Å": "C1 0.00 0.00 1.68; C2 0.42 -1.32 1.75; C3 -0.03 -2.31 2.82; H4 0.30 -3.33 2.54; H5 0.45 -2.08 3.78; C6 -1.58 -2.30 2.95; H7 -1.90 -1.44 3.56; H8 -1.93 -3.21 3.45; C9 -2.16 -2.19 1.55; C10 -2.64 -0.29 1.34; C11 -2.24 0.80 2.19; H12 -2.94 1.30 2.86; C13 -0.82 0.99 2.32; H14 -0.41 1.68 3.06; Ru(s) 0.24 1.31 0.13; Ru(s) -1.11 -1.11 0.17; Ru(s) 1.59 -1.19 0.06; Ru(s) -2.51 -3.46 0.10; Ru(s) -3.94 -1.16 0.14; Ru(s) -2.52 1.31 0.02"}}, "run_times": ["a search for a fragment's poses with the learned potential PET-MAD (78 atoms): 394 s on 16 vCPUs (AMD EPYC).", "a search for a step's saddles with the learned potential PET-MAD (78 atoms): 789 s on 16 vCPUs (Intel Xeon).", "rev-vdW-DF2 search for a saddle and its ends in our DFT code, with the learned potential PET-MAD choosing the steps (78 atoms): 661 s on 16 vCPUs (AMD EPYC).", "rev-vdW-DF2 relaxation of a slab in our DFT code (64 atoms): 29 s on 16 vCPUs (AMD EPYC).", "rev-vdW-DF2 single point on a slab in our DFT code, with a search for lower electronic states, 3 runs (64 to 78 atoms): 16 to 310 s each on 16 vCPUs (AMD EPYC, Intel Xeon).", "r²SCAN+rVV10 single point on a slab in our DFT code, with a search for lower electronic states, 2 runs (64 to 78 atoms): 130 to 244 s each on 16 vCPUs (AMD EPYC, Intel Xeon).", "optB88-vdW single point on a slab in our DFT code, with a search for lower electronic states, 2 runs (64 to 78 atoms): 32 to 208 s each on 16 vCPUs (AMD EPYC, Intel Xeon).", "RPBE single point on a slab in our DFT code, with a search for lower electronic states, 2 runs (64 to 78 atoms): 24 to 47 s each on 16 vCPUs (AMD EPYC).", "searches for saddles and their ends with a learned potential, and not DFT (78 atoms): 20 s on one shared H100.", "rev-vdW-DF2 force constants of an adsorbate by finite differences in our DFT code, 3 runs (78 atoms): 262 to 1,817 s each on 16 vCPUs (AMD EPYC, Intel Xeon)."]}